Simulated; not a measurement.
{"formula": "Rb2LiFeF6", "space_group": "R-3m", "property": "band gap", "method": {"name": "HSE06, without phonons or spin–orbit coupling", "program": "dft", "known_error": "In our tests on 44 magnetic insulators of 3d metals, HSE06 missed the measured gap, mostly an edge of absorption, by 0.7 eV on average, and was usually too wide."}, "notes": ["Excitations within a partly filled d shell can absorb light far below this gap.", "The remaining notes are on the crystal's structure and ground state.", "r²SCAN+U can choose the wrong magnetic order, or give one to a crystal that really has none."], "caution": "The crystal's structure or ground state is in some doubt; see the notes after the results.", "structure": {"cell": {"a": 5.869, "c": 28.662}, "sites": [["Rb", "6c", 0, 0, 0.1273], ["Rb", "6c", 0, 0, 0.2836], ["Li", "6c", 0, 0, 0.4038], ["Fe", "3a", 0, 0, 0], ["Fe", "3b", 0, 0, 0.5], ["F", "18h", 0.1502, 0.8498, 0.4585], ["F", "18h", 0.1587, 0.8413, 0.0386]], "relaxed_in": "r²SCAN+U (U = 2.5 eV on Fe)", "starting_structure": "a calculated one from the Materials Project"}, "values": {"band_gap_eV": 4.84, "gap_type": "direct", "valence_top_at": "Γ", "conduction_bottom_at": "Γ", "least_direct_gap_eV": 4.84, "sizes_of_the_largest_moments_within_atomic_spheres_μB": {"Fe": 4.14}}, "ground_state": {"method": "r²SCAN+U", "program": "dft", "energy_above_hull_meV_per_atom": 0, "band_gap_eV": 3.5, "magnetic_order": "ferrimagnetic", "kind_of_order_is_decided_in_this_method": false}, "notes_on_the_results": {"notes": ["Both edges belong to the spin of the negative moments.", "The remaining notes are on the crystal's structure and ground state.", "The magnetic order is undecided, since the lowest states are too close to rank with confidence. Its opposed Fe moments are equal, as in an antiferromagnet, and it counts as ferrimagnetic only because no symmetry relates their sites."]}, "run_times": {"this_property": ["HSE06 single point with band energies (20 atoms, 25 k-points, bands at 4 k-points, spin-polarised): 58 s on 16 vCPUs (Intel Xeon)."]}}